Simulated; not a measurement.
{"formula": "PbTiO3", "space_group": "P4mm", "property": "an insulator's quasiparticle gap, with spin–orbit coupling", "method": {"name": "G₀W₀ with spin–orbit coupling, starting from the crystal as relaxed in r²SCAN", "program": "dft", "run_in": "G₀W₀ with spin–orbit coupling", "as_run": ["G₀W₀ from r²SCAN, by the DFT code, on the structure that r²SCAN relaxed in the DFT code, with the screening's full dependence on frequency and without phonons. Each band edge is then moved as spin–orbit coupling moves it in r²SCAN."], "by_quantity": ["band gap, least direct gap: G₀W₀ from r²SCAN, plus r²SCAN's shift by spin–orbit coupling"], "in_general": "One step of many-body perturbation theory corrects the band edges, usually r²SCAN's. With elements beyond Ni, each then moves as spin–orbit coupling moves it in r²SCAN. Excitons and phonons are left out. On 23 heavy-atom crystals it missed measured gaps by 0.2 eV on average and 0.9 at worst, mostly too wide. Beyond those, CsF's was 0.8 too narrow. Those tests extrapolated the basis, where this calculation takes the DFT code's correction for it, and their errors needn't hold where compact d or f levels form a band edge. The DFT code calculates the quasiparticle levels, and r²SCAN's with and without the coupling. Our own scripts extrapolate the first in k-points, apply the DFT code's correction for the incomplete basis, interpolate them onto the crystal's denser bands, and add the coupling's effect.", "caveats": ["No parameter was fitted to measurement, but r²SCAN is G₀W₀'s usual start here because it came nearest to measured gaps in tests, which may have included this crystal."]}, "notes": ["G₀W₀ from r²SCAN, by the DFT code, on the structure that r²SCAN relaxed in the DFT code, with the screening's full dependence on frequency and without phonons. Each band edge is then moved as spin–orbit coupling moves it in r²SCAN."], "caution": "Some of these results are doubtful; see the notes after them.", "structure": {"cell": {"a": 3.842, "c": 4.486}, "sites": [["Pb", "1a", 0, 0, 0], ["Ti", "1b", 0.5, 0.5, 0.4515], ["O", "1b", 0.5, 0.5, 0.8397], ["O", "2c", 0.5, 0, 0.3486]], "relaxed_in": "r²SCAN", "starting_structure": "a measured one from the Crystallography Open Database"}, "values": {"band_gap_by_G₀W₀_plus_r²SCAN's_shift_by_spin–orbit_coupling_in_eV": 3.33, "least_direct_gap_by_G₀W₀_plus_r²SCAN's_shift_by_spin–orbit_coupling_in_eV": 4.04, "excess_of_the_least_direct_gap_over_the_band_gap_by_G₀W₀_plus_r²SCAN's_shift_by_spin–orbit_coupling_in_eV": 0.71}, "notes_on_the_results": {"notes": ["Band gap in G₀W₀, with spin–orbit coupling: 3.33 eV, indirect, from X to Z. The least direct gap is 4.04 eV, at X. Without the coupling the band gap is 3.35 eV. The steps and the error that follow are of that gap.", "In r²SCAN, G₀W₀'s two edge states lie 2.15 eV apart. With bare exact exchange in place of r²SCAN's exchange and correlation they would lie 13.1 eV apart, so screening takes back 9.8 eV. The quasiparticles' weights Z are 0.77 at the top and 0.74 at the bottom.", "Convergence: 64 k-points, with the screening and the empty bands cut off at 100 eV, give an unconverged 3.40 eV between the final edge states. Extrapolating the mesh, from 32 and 64 points, changes that by −0.01 eV. The DFT code's own correction for the incomplete basis, taken from two further runs on that finer mesh, one without it and one with it and with the program's own choice of bands and screening cutoff, changes those states' separation by −0.04 eV. The numerical error is about ±0.25 eV, mostly from the basis. That error's share from the basis isn't measured for this crystal, but is taken as 40% of the correction, and at least 0.25 eV.", "The compact d levels of Ti converge very slowly with the basis in GW, so where they form a band edge, the gap rests on the DFT code's correction for that basis, and may be off by a few tenths of an eV. But its accuracy isn't established for Ti, where the error may be larger."], "on_the_method": {"caveats": ["The compact d levels of Ti converge very slowly with the basis in GW, so where they form a band edge, the gap rests on the DFT code's correction for that basis, and may be off by a few tenths of an eV. But its accuracy isn't established for Ti, where the error may be larger.", "The numerical error is about ±0.25 eV, mostly from the basis. That error's share from the basis isn't measured for this crystal, but is taken as 40% of the correction, and at least 0.25 eV."], "uncertainty_of_the_calculation": {"band gap": "0.25 eV"}}}, "run_times": {"this_calculation": ["G₀W₀@r²SCAN quasiparticle energies with their ground state, 2 runs (5 atoms, 172 bands, 100 eV screening cutoff): 9 s (32 k-points) and 15 s (64 k-points) on 4 vCPUs (Intel Xeon).", "G₀W₀@r²SCAN quasiparticle energies without the basis correction, with their ground state (5 atoms, 64 k-points, 172 bands, 100 eV screening cutoff): 47 s on 4 vCPUs (Intel Xeon).", "G₀W₀@r²SCAN quasiparticle energies with the basis correction, with their ground state (5 atoms, 64 k-points, 132 bands, 101 eV screening cutoff): 16 s on 4 vCPUs (Intel Xeon).", "r²SCAN single point with band energies, 2 runs (5 atoms, 150 k-points): 3 s (bands at 5 k-points) and 5 s (bands at 2 k-points) on 4 vCPUs.", "r²SCAN+SOC single point with band energies (5 atoms, 150 k-points, with a search for the band edges over many further k-points): 13 s on 4 vCPUs (AMD EPYC).", "Together these used 7.2 vCPU-minutes."]}}